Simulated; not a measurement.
{"formula": "SnSb3", "space_group": "Pmm2", "property": "electric field gradients and quadrupole couplings", "method": {"name": "r²SCAN+rVV10", "program": "dft", "known_error": "In our tests on 74 crystals, 83 quadrupole couplings of various elements lay typically 10% from the measured ones, and within 25% four times in five, though small ones can be far off."}, "notes": ["The gradients are for atoms at rest. Vzz is the tensor's principal value of largest size. A coupling is the size of eQVzz/h, for the isotope's tabulated quadrupole moment Q (Stone, IAEA, INDC(NDS)-0833, 2021). A site's number counts its element's sites in the structure's order.", "Spin–orbit coupling is left out, which can move the gradients at and beside Sn and Sb. In our tests it moved some heavy elements' by next to nothing, and Bi's in Bi₂Se₃ by over half."], "caution": "Some of these results are doubtful; see the notes after them.", "values": {"sites": {"Sn": {"Vzz_1e21_V_per_m2": 2.64, "asymmetry": 0.0}, "Sb1": {"Vzz_1e21_V_per_m2": -8.78, "asymmetry": 0.41, "Vzz_axis": "along b (towards a neighbouring Sn)", "isotope": "121Sb", "quadrupole_coupling_size_MHz": 115, "highest_NQR_line_MHz": 33.6}, "Sb2": {"Vzz_1e21_V_per_m2": 14.8, "asymmetry": 0.29, "Vzz_axis": "along b (towards a neighbouring Sb)", "isotope": "121Sb", "quadrupole_coupling_size_MHz": 194, "highest_NQR_line_MHz": 57.2}, "Sb3": {"Vzz_1e21_V_per_m2": -1.92, "asymmetry": 0.66, "Vzz_axis": "along c", "isotope": "121Sb", "quadrupole_coupling_size_MHz": 25.2, "highest_NQR_line_MHz": 7.06}}}, "structure": {"cell": {"a": 4.28, "b": 6.096, "c": 4.503}, "sites": [["Sn", "1a", 0, 0, 0], ["Sb", "1b", 0, 0.5, 0.0677], ["Sb", "1c", 0.5, 0, 0.5487], ["Sb", "1d", 0.5, 0.5, 0.5042]], "relaxed_in": "r²SCAN+rVV10", "starting_structure": "a calculated one from the Alexandria database"}, "ground_state": {"method": "r²SCAN+rVV10", "program": "dft", "energy_above_hull_meV_per_atom": 22, "magnetic_order": "none"}, "notes_on_the_results": {"notes": ["At Sb3, a coarser mesh of k-points changes the gradient by 14%.", "By Löwdin's projections, Sb1's p orbital along the axis of Vzz holds 1.13 electrons, and the two across it 1.05 each on average; Sb2's p orbital along the axis of Vzz holds 1.02 electrons, and the two across it 1.14 each on average; Sb3's p orbital along the axis of Vzz holds 1.07 electrons, and the two across it 1.04 each on average. These counts move charge from anions to cations, so they compare only between sites with like neighbours, and to about 0.03 electron. In our tests an imbalance of under 0.2 electron followed the gradient poorly.", "At Sn, a coarser mesh of k-points may change the gradient by up to a quarter, or by 0.04 × 10²¹ V/m² where it is small.", "The remaining notes are on the crystal's structure and ground state.", "Another structure of this formula, one built by analogy with a form of SnP₃, in space group R-3m, lies 17 meV per atom below the crystal."]}, "run_times": {"this_property": ["r²SCAN+rVV10 single point with electric field gradients, 2 runs (4 atoms): 18 s (3,276 k-points) and 38 s (8,398 k-points) on 16 vCPUs (AMD EPYC).", "r²SCAN+rVV10 single point (4 atoms, 1,760 k-points): 18 s on 16 vCPUs (AMD EPYC).", "Together these used 20 vCPU-minutes."]}}